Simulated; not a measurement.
{"formula": "KAg3Br6", "space_group": "Cmmm", "property": "band gap", "method": {"name": "HSE06, without phonons or spin–orbit coupling", "program": "dft", "known_error": "In our tests HSE06 closed several narrow gaps, of up to 0.3 eV, and an optical one of 0.75 eV. A zero can also be false where the real crystal has a lower symmetry."}, "notes": ["The calculation keeps the crystal's symmetry, so it could miss a gap that needs orbitals or charges to order, or atoms to pair."], "caution": "The crystal's structure or ground state is in some doubt; see the notes after the results.", "structure": {"cell": {"a": 9.692, "b": 14.321, "c": 4.204}, "sites": [["K", "2a", 0, 0, 0], ["Ag", "2b", 0.5, 0, 0], ["Ag", "4f", 0.25, 0.25, 0.5], ["Br", "4j", 0, 0.1771, 0.5], ["Br", "8p", 0.1907, 0.3767, 0]], "relaxed_in": "r²SCAN+rVV10", "starting_structure": "a calculated one from the Alexandria database"}, "values": {"band_gap_eV": 0.0}, "ground_state": {"method": "r²SCAN+rVV10", "program": "dft", "energy_above_hull_meV_per_atom": 39, "band_gap_eV": 0.0, "magnetic_order": "none"}, "notes_on_the_results": {"notes": ["The remaining notes are on the crystal's structure and ground state.", "By the formula's charges, there are holes on its Ag or its anions, which r²SCAN+rVV10 may spread too far. So the real crystal may have moments or a gap, as most other salts with such holes do in our calculations."]}, "run_times": {"this_property": ["HSE06 single point with band energies (10 atoms, 64 k-points, bands at 9 k-points): 55 s on 16 vCPUs (Intel Xeon).", "HSE06 single point (10 atoms, 64 k-points): 20 s on 16 vCPUs (Intel Xeon).", "Together these used 20 vCPU-minutes."]}}